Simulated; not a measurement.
{"molecule": "TaCl5(SMe2)", "what": "How pentachloro(dimethyl sulfide)tantalum ionises, takes up an electron and breaks into ions, in the gas", "formula": "C2H6Cl5STa", "ligands": {"SMe2": "dimethyl sulfide"}, "about": "Each species is calculated as one molecule in vacuum, in its lowest form found. Molecules are chosen to fill series, and some have never been made.", "series": ["The ions of MCl5(SMe2), in the gas", "The ions of TaCl5L (L neutral), in the gas", "Ions by the loss of Cl from MCl5(SMe2), in the gas", "Ions by the loss of Cl from TaCl5L (L neutral), in the gas", "Ions by the loss of SMe2 from MCl5(SMe2), in the gas", "Ions by the loss of L from TaCl5L (L neutral), in the gas"], "method": {"program": "PySCF 2.15.1, with density fitting. Our own code converges most of its orbitals, by direct minimisation, moves the atoms, and does some of its sums in a faster order.", "structures": "Relaxed in ωB97X-D3(BJ) and def2-TZVP (def2-SVP on C and H past 12 atoms), with core potentials beyond Kr, and with diffuse s and p functions for an anion. Differences of its forces gave the harmonic vibrations. Hirshfeld's charges and spins rest on spherical, spin-restricted Hartree–Fock atoms in their ground configurations, with fractional fillings.", "search": "A neutral's shapes, conformers and spins were searched with the learned potential OrbMol-v2, and then with DFT. Each ion was relaxed in its likely spins, first in def2-SVP, from the neutral's structure, from forms that the potential proposed and, with up to 8 atoms, from stretched and bent ones. It's the lowest form that any start reached, even if its bonds changed. Other isomers weren't searched for, and may lie lower. DFT then also relaxed TaCl4(SMe2)⁻ from the potential's forms with an S–C bond of the dimethyl sulfide broken. No neutral had such a start, so an affinity to one of those forms includes the energy of its change of bonds. Whatever its spin, such a further form is given only if, with the shared terms, it's over 0.05 eV below the first in ωB97M-V, and below it in another functional too.", "energies": "Differences of single points on those structures, with all electrons and scalar relativity (X2C), in x2c-TZVPPall with diffuse s, p and d functions (on H, x2c-TZVPall with a diffuse s). Each electronic state is the lowest found in ωB97X-D3(BJ), and the other methods start from it. Open shells are unrestricted, and so is a singlet where that was found to lower it. The main method is ωB97M-V, whose VV10 term is added after convergence, and B2GP-PLYP is a double hybrid. Each species has the spin that is lowest in ωB97M-V, unless all three other functionals put another lower. PBE0, and r²SCAN more so, tend to spread a hole or an extra electron too widely, which makes such ions too stable. An anion counts only if it holds its electron, in ωB97M-V and at its own structure, since the energy of one that doesn't depends on the basis.", "shared_terms": "Every method's value includes the same spin–orbit shift, from two-component X2C with Boettger's screening, in a split-valence basis, with 30% exact and 70% non-collinear Slater exchange, whose spin part is scaled where a transition metal's spin would otherwise change. In tests that scaling itself lowered a state by up to 0.14 eV (2% of an ionisation energy), and which states had it isn't recorded. The shift can also miss much of a degenerate level's lowering, which matters most in small radicals of heavy metals. Adiabatic values and thresholds are for 0 K, with the same unscaled zero-point energies. Vertical ones have none. An affinity is positive where the anion lies below the neutral.", "neutrals_whose_search_was_refined_in_PBE0-D3(BJ)_in_dft": ["TaCl5(SMe2)", "TaCl5", "Me2S"]}, "checks_against_measurements": ["On 24 measured vertical ionisation energies of transition metals' compounds (d⁰ and d¹⁰ halides and oxides, metallocenes and two carbonyls), ωB97M-V is off by a mean of 0.22 eV (2.3%), which passes the limit of 5% that was set beforehand, as do its trends. It had no case like this one, so this counts as unchecked.", "On 23 measured adiabatic ionisation energies of transition metals' compounds (small oxides, carbonyls, Cp compounds and three monofluorides), ωB97M-V is off by a mean of 0.22 eV (2.9%), which passes the limit of 5% that was set beforehand, as do its trends. It had no case like this one, so this counts as unchecked.", "On 36 measured adiabatic electron affinities of transition metals' compounds (mostly oxides and carbonyls, with only two halides), ωB97M-V is off by a mean of 0.20 eV (9.8%), which passes the limit of 12% that was set beforehand, as do its trends. It had no case like this one, so this counts as unchecked.", "On 14 measured vertical detachment energies (two thirds of them of metal halides' closed-shell anions), ωB97M-V is off by a mean of 0.13 eV (2.7%), but that is too few to judge. It gave no value for 1 more. Its mean signed error is -2.0%, and its largest is 0.22 eV. Its differences between related molecules are 17% off, and 5 of the 5 that are clearly not zero have the right sign. The other methods' mean errors are PBE0-D3(BJ) 11.1% on 14, r²SCAN-D4 15.0% on 14, B2GP-PLYP-D3(BJ) 5.4% on 14, CCSD(T) 1.2% on 14.", "On 16 measured thresholds of dissociative ionisation (of halomethanes, three hydrides and three carbonyls), ωB97M-V is off by a mean of 0.25 eV (2.1%), which passes the limit of 3% that was set beforehand, as do its trends. It had no case like this one, so this counts as unchecked.", "Vertical affinities and the other thresholds have no check of their own."], "check_of_the_search": "120 of these molecules, of up to 25 atoms, were drawn at random and calculated again from other starts, with twice the search. Of 63 main-group ones, 59 kept their ionisation energies and adiabatic affinity within 0.05 eV (about 0.5% of an ionisation energy), and in 1 a value changed by over 0.2 eV or only one search found the ion. Of 57 with a transition metal, 54 kept their ionisation energies and adiabatic affinity within 0.05 eV (about 0.5% of an ionisation energy), and in none a value changed by over 0.2 eV or only one search found the ion.", "check_in_a_second_code": "Psi4 1.11 repeated ωB97M-V's single points for 56 small molecules drawn at random, from its own first guess and with no search for the electronic state. Of 99 adiabatic ionisation energies and affinities, 88 agree within 0.02 eV (about 0.2% of an ionisation energy, or 1% of an affinity), and 9 differ by over 0.1 eV. In 8 of those Psi4's total energies are the higher, as they would be if it stopped in a higher state. The median difference is 0.3 meV. ", "ionisation": {"vertical_ionisation_energy": {"eV": {"ωB97M-V": 10.06, "PBE0-D3(BJ)": 9.78, "r²SCAN-D4": 9.51, "B2GP-PLYP-D3(BJ)": 10.0}, "agreement": "They agree on its sign, and span 0.55 eV (5% of ωB97M-V's).", "of_which_eV": {"spin–orbit": -0.01}}, "adiabatic_ionisation_energy": {"the_ion_is": "rearranged", "eV": {"ωB97M-V": 8.95, "PBE0-D3(BJ)": 8.76, "r²SCAN-D4": 8.64, "B2GP-PLYP-D3(BJ)": 8.99}, "agreement": "They agree on its sign, and span 0.35 eV (4% of ωB97M-V's).", "of_which_eV": {"zero-point": -0.05, "spin–orbit": 0.0}}, "the_ion's_relaxation_from_the_neutral's_structure_in_ωB97M-V_eV": -1.07, "the_orbital_that_is_emptied_in_ωB97M-V": {"percent_on": {"S 3p": 66, "Cl 3p": 21, "H 1s": 8}, "rms_radius_Å": 2.1, "without_that_electron_it_is_a": "doublet"}, "notes": ["TaCl5(SMe2)⁺ has 1 stretched or broken Ta–S bond (4.02 Å). Without the long bond, its pieces are TaCl5 (Hirshfeld charge +0.30) and C2H6S (Hirshfeld charge +0.70). They share the spin, and are closest at Cl and S (2.72 Å). DFT tends to favour such a sharing of the charge falsely.", "A spectrum is unlikely to show the adiabatic value, since that form is so unlike the neutral, and a barrier may lie between them.", "In the search's def2-SVP, the lowest form with the neutral's bonds is a doublet 0.2 eV higher, which may not be a minimum."]}, "attachment": {"vertical_electron_affinity": {"eV": {"ωB97M-V": 2.17, "PBE0-D3(BJ)": 1.96, "r²SCAN-D4": 1.81, "B2GP-PLYP-D3(BJ)": 1.89}, "agreement": "They agree on its sign, and span 0.36 eV (17% of ωB97M-V's).", "of_which_eV": {"spin–orbit": 0.12}}, "adiabatic_electron_affinity": {"eV": {"ωB97M-V": 2.51, "PBE0-D3(BJ)": 2.27, "r²SCAN-D4": 2.15, "B2GP-PLYP-D3(BJ)": 2.22}, "agreement": "They agree on its sign, and span 0.36 eV (14% of ωB97M-V's).", "of_which_eV": {"zero-point": 0.04, "spin–orbit": 0.06}}, "anion's_vertical_detachment_energy": {"eV": {"ωB97M-V": 2.81, "PBE0-D3(BJ)": 2.57, "r²SCAN-D4": 2.4, "B2GP-PLYP-D3(BJ)": 2.49}, "agreement": "They agree on its sign, and span 0.41 eV (15% of ωB97M-V's).", "of_which_eV": {"spin–orbit": 0.07}}, "the_ion's_relaxation_from_the_neutral's_structure_in_ωB97M-V_eV": -0.36, "the_extra_electron's_orbital_in_the_relaxed_anion_in_ωB97M-V": {"percent_on": {"Ta 5d": 69, "Cl 3p": 24, "beyond the free atoms' filled and partly filled shells": 7}, "rms_radius_Å": 1.8, "without_that_electron_it_is_a": "singlet"}}, "breaking": {"a_threshold_is": "The least energy that an electron has to bring, for two parts at rest in their lowest forms. An ion can appear later than that, since no barrier or rate of breaking is calculated, and attachment happens only at the molecule's resonances, which aren't calculated either. A negative threshold means that the step gives out energy. To break a bond into neutrals or an ion pair, an electron usually has to excite the molecule first, which can take several eV more than the energy given. Only the breaks that are listed were calculated, and another, such as one within a ligand or the loss of H2 or HX, may need less.", "breaks": [{"parts": [{"species": "TaCl4(SMe2)", "name": "tetrachloro(dimethyl sulfide)tantalum", "spins": {"TaCl4(SMe2)": "doublet", "TaCl4(SMe2)⁺": "singlet", "TaCl4(SMe2)⁻": "singlet"}, "in_ωB97M-V_eV": {"adiabatic ionisation energy": 6.76, "adiabatic electron affinity, to TaCl4(SMe2)⁻ (rearranged)": 2.86}, "notes": ["TaCl4(SMe2)⁻ has 1 stretched or broken C–S bond (2.80 Å) and 1 new Ta–C contact at a bonding distance (2.19 Å).", "In ωB97M-V a triplet form of TaCl4(SMe2)⁻ with its dimethyl sulfide whole lies 1.09 eV higher at 0 K, and gives an affinity of 1.77 eV."]}, {"species": "Cl", "name": "chlorine atom", "spins": {"Cl": "doublet", "Cl⁺": "triplet", "Cl⁻": "singlet"}, "in_ωB97M-V_eV": {"adiabatic ionisation energy": 12.99, "adiabatic electron affinity": 3.59}}], "thresholds": [{"bond dissociation energy at 0 K": "TaCl5(SMe2) → TaCl4(SMe2) + Cl", "eV": {"ωB97M-V": 3.5, "PBE0-D3(BJ)": 3.61, "r²SCAN-D4": 3.77, "B2GP-PLYP-D3(BJ)": 3.73}, "agreement": "They agree on its sign, and span 0.27 eV (8% of ωB97M-V's).", "of_which_eV": {"zero-point": -0.06, "spin–orbit": -0.09}}, {"dissociative ionisation": "e⁻ + TaCl5(SMe2) → TaCl4(SMe2)⁺ + Cl + 2 e⁻", "eV": {"ωB97M-V": 10.27, "PBE0-D3(BJ)": 10.18, "r²SCAN-D4": 10.22, "B2GP-PLYP-D3(BJ)": 10.22}, "agreement": "They agree on its sign, and span 0.09 eV (1% of ωB97M-V's).", "of_which_eV": {"zero-point": -0.04, "spin–orbit": -0.05}, "dissociation_energy_of_TaCl5(SMe2)⁺_into_these_in_ωB97M-V_eV": 1.32}, {"dissociative ionisation": "e⁻ + TaCl5(SMe2) → TaCl4(SMe2) + Cl⁺ + 2 e⁻", "eV": {"ωB97M-V": 16.49, "PBE0-D3(BJ)": 16.58, "r²SCAN-D4": 16.8, "B2GP-PLYP-D3(BJ)": 16.62}, "agreement": "They agree on its sign, and span 0.31 eV (2% of ωB97M-V's).", "of_which_eV": {"zero-point": -0.06, "spin–orbit": -0.06}, "dissociation_energy_of_TaCl5(SMe2)⁺_into_these_in_ωB97M-V_eV": 7.54}, {"dissociative attachment": "e⁻ + TaCl5(SMe2) → TaCl4(SMe2)⁻ (rearranged) + Cl", "eV": {"ωB97M-V": 0.65, "PBE0-D3(BJ)": 0.77, "r²SCAN-D4": 0.75, "B2GP-PLYP-D3(BJ)": 0.7}, "agreement": "They agree on its sign, and span 0.12 eV (18% of ωB97M-V's).", "of_which_eV": {"zero-point": -0.14, "spin–orbit": -0.04}, "dissociation_energy_of_TaCl5(SMe2)⁻_into_these_in_ωB97M-V_eV": 3.15}, {"dissociative attachment": "e⁻ + TaCl5(SMe2) → TaCl4(SMe2) + Cl⁻", "eV": {"ωB97M-V": -0.08, "PBE0-D3(BJ)": 0.09, "r²SCAN-D4": 0.2, "B2GP-PLYP-D3(BJ)": 0.23}, "agreement": "They disagree on its sign, and span 0.31 eV (388% of ωB97M-V's).", "of_which_eV": {"zero-point": -0.06, "spin–orbit": -0.05}, "dissociation_energy_of_TaCl5(SMe2)⁻_into_these_in_ωB97M-V_eV": 2.42}, {"ion pair": "e⁻ + TaCl5(SMe2) → TaCl4(SMe2)⁺ + Cl⁻ + e⁻", "eV": {"ωB97M-V": 6.68, "PBE0-D3(BJ)": 6.66, "r²SCAN-D4": 6.65, "B2GP-PLYP-D3(BJ)": 6.72}, "agreement": "They agree on its sign, and span 0.07 eV (1% of ωB97M-V's).", "of_which_eV": {"zero-point": -0.04, "spin–orbit": -0.01}}]}, {"parts": [{"species": "TaCl5", "name": "tantalum pentachloride", "spins": {"TaCl5": "singlet", "TaCl5⁺": "doublet", "TaCl5⁻": "doublet"}, "in_ωB97M-V_eV": {"adiabatic ionisation energy": 10.29, "adiabatic electron affinity": 2.74}}, {"species": "Me2S", "name": "dimethyl sulfide", "spins": {"Me2S": "singlet", "Me2S⁺": "doublet"}, "in_ωB97M-V_eV": {"adiabatic ionisation energy": 8.57}, "notes": ["No form of Me2S⁻ was found that holds its electron and lies less than 1 eV above Me2S, in ωB97X-D3(BJ) and without zero-point energy."]}], "thresholds": [{"bond dissociation energy at 0 K": "TaCl5(SMe2) → TaCl5 + Me2S", "eV": {"ωB97M-V": 0.95, "PBE0-D3(BJ)": 0.98, "r²SCAN-D4": 0.91, "B2GP-PLYP-D3(BJ)": 1.09}, "agreement": "They agree on its sign, and span 0.18 eV (19% of ωB97M-V's).", "of_which_eV": {"zero-point": -0.07, "spin–orbit": 0.01}}, {"dissociative ionisation": "e⁻ + TaCl5(SMe2) → TaCl5⁺ + Me2S + 2 e⁻", "eV": {"ωB97M-V": 11.24, "PBE0-D3(BJ)": 11.1, "r²SCAN-D4": 10.99, "B2GP-PLYP-D3(BJ)": 11.33}, "agreement": "They agree on its sign, and span 0.34 eV (3% of ωB97M-V's).", "of_which_eV": {"zero-point": -0.07, "spin–orbit": 0.0}, "dissociation_energy_of_TaCl5(SMe2)⁺_into_these_in_ωB97M-V_eV": 2.29}, {"dissociative ionisation": "e⁻ + TaCl5(SMe2) → TaCl5 + Me2S⁺ + 2 e⁻", "eV": {"ωB97M-V": 9.52, "PBE0-D3(BJ)": 9.42, "r²SCAN-D4": 9.29, "B2GP-PLYP-D3(BJ)": 9.61}, "agreement": "They agree on its sign, and span 0.32 eV (3% of ωB97M-V's).", "of_which_eV": {"zero-point": -0.11, "spin–orbit": 0.01}, "dissociation_energy_of_TaCl5(SMe2)⁺_into_these_in_ωB97M-V_eV": 0.57}, {"dissociative attachment": "e⁻ + TaCl5(SMe2) → TaCl5⁻ + Me2S", "eV": {"ωB97M-V": -1.79, "PBE0-D3(BJ)": -1.52, "r²SCAN-D4": -1.44, "B2GP-PLYP-D3(BJ)": -1.38}, "agreement": "They agree on its sign, and span 0.41 eV (23% of ωB97M-V's).", "of_which_eV": {"zero-point": -0.1, "spin–orbit": -0.09}, "dissociation_energy_of_TaCl5(SMe2)⁻_into_these_in_ωB97M-V_eV": 0.72}, {"ion pair": "e⁻ + TaCl5(SMe2) → TaCl5⁻ + Me2S⁺ + e⁻", "eV": {"ωB97M-V": 6.78, "PBE0-D3(BJ)": 6.92, "r²SCAN-D4": 6.94, "B2GP-PLYP-D3(BJ)": 7.14}, "agreement": "They agree on its sign, and span 0.36 eV (5% of ωB97M-V's).", "of_which_eV": {"zero-point": -0.14, "spin–orbit": -0.09}}]}], "notes": ["In ωB97M-V the lowest dissociative ionisation here is e⁻ + TaCl5(SMe2) → TaCl5 + Me2S⁺ + 2 e⁻, at 9.52 eV. It's the lowest in the other methods too.", "In ωB97M-V the lowest dissociative attachment here is e⁻ + TaCl5(SMe2) → TaCl5⁻ + Me2S, at -1.79 eV. It's the lowest in the other methods too."]}, "structures": [{"species": "TaCl5(SMe2)", "spin": "singlet", "in_ωB97X-D3(BJ)": {"parts": [{"part": "Ta", "count": 1, "Hirshfeld_charge_e": 0.52}, {"part": "Cl", "count": 1, "distances_Å": {"Ta–Cl": 2.268}, "Hirshfeld_charge_e": -0.11}, {"part": "Cl", "count": 1, "distances_Å": {"Ta–Cl": 2.339}, "Hirshfeld_charge_e": -0.18}, {"part": "Cl", "count": 2, "distances_Å": {"Ta–Cl": 2.325}, "Hirshfeld_charge_e": -0.16}, {"part": "Cl", "count": 1, "distances_Å": {"Ta–Cl": 2.314}, "Hirshfeld_charge_e": -0.17}, {"part": "SMe2", "count": 1, "distances_Å": {"Ta–S": 2.695}, "Hirshfeld_charge_e": 0.26}], "angles_degrees": {"Cl–Ta–Cl": [89, 90, 96, 97, 98, 165, 166], "Cl–Ta–S": [83, 179]}, "zero_point_energy_eV": 2.333, "atoms_Å": "Ta 0.000 0.000 0.000; Cl 1.614 -1.587 0.142; Cl 0.748 0.921 -2.015; Cl 1.124 1.678 1.151; Cl -1.142 -0.502 1.949; Cl -1.554 -1.266 -1.178; C -1.071 3.476 -0.448; S -1.898 1.899 -0.231; C -2.643 1.733 -1.854; H -0.290 3.396 -1.216; H -0.623 3.753 0.512; H -1.826 4.222 -0.733; H -3.279 2.611 -2.031; H -3.259 0.827 -1.848; H -1.865 1.651 -2.625"}}, {"species": "TaCl5(SMe2)⁺", "spin": "doublet", "⟨S²⟩_in_ωB97M-V": 0.75, "starts_relaxed": {"by the learned potential": 20, "by DFT": 3}, "in_ωB97X-D3(BJ)": {"parts": [{"part": "Ta", "count": 1, "Hirshfeld_charge_e": 0.63, "Hirshfeld_spin": 0.01}, {"part": "Cl", "count": 1, "distances_Å": {"Ta–Cl": 2.239}, "Hirshfeld_charge_e": -0.03, "Hirshfeld_spin": 0.01}, {"part": "Cl", "count": 1, "distances_Å": {"Ta–Cl": 2.461}, "Hirshfeld_charge_e": -0.13, "Hirshfeld_spin": 0.2}, {"part": "Cl", "count": 3, "distances_Å": {"Ta–Cl": 2.253}, "Hirshfeld_charge_e": -0.06, "Hirshfeld_spin": 0.0}, {"part": "SMe2", "count": 1, "distances_Å": {"Ta–S": 4.018}, "Hirshfeld_charge_e": 0.7, "Hirshfeld_spin": 0.78}], "angles_degrees": {"Cl–Ta–Cl": [86, 87, 93, 94, 118, 120, 121, 179], "Cl–Ta–S": [42, 65, 69, 127, 138]}, "zero_point_energy_eV": 2.284, "atoms_Å": "Ta 0.000 0.000 0.000; Cl 1.812 -0.903 -0.956; Cl 0.060 1.620 -1.851; Cl 0.217 1.767 1.380; Cl -0.072 -1.498 1.676; Cl -2.081 -0.514 -0.719; C -1.275 4.634 -1.611; S -2.157 3.113 -1.342; C -2.831 2.763 -2.950; H -0.594 4.530 -2.467; H -0.714 4.857 -0.694; H -2.013 5.429 -1.803; H -3.609 3.512 -3.167; H -3.277 1.760 -2.908; H -2.038 2.802 -3.709"}}, {"species": "TaCl5(SMe2)⁻", "spin": "doublet", "⟨S²⟩_in_ωB97M-V": 0.75, "starts_relaxed": {"by the learned potential": 20, "by DFT": 2}, "in_ωB97X-D3(BJ)": {"parts": [{"part": "Ta", "count": 1, "Hirshfeld_charge_e": 0.35, "Hirshfeld_spin": 0.75}, {"part": "Cl", "count": 1, "distances_Å": {"Ta–Cl": 2.36}, "Hirshfeld_charge_e": -0.29, "Hirshfeld_spin": 0.06}, {"part": "Cl", "count": 1, "distances_Å": {"Ta–Cl": 2.39}, "Hirshfeld_charge_e": -0.25, "Hirshfeld_spin": 0.0}, {"part": "Cl", "count": 2, "distances_Å": {"Ta–Cl": 2.426}, "Hirshfeld_charge_e": -0.33, "Hirshfeld_spin": 0.07}, {"part": "Cl", "count": 1, "distances_Å": {"Ta–Cl": 2.361}, "Hirshfeld_charge_e": -0.26, "Hirshfeld_spin": 0.0}, {"part": "SMe2", "count": 1, "distances_Å": {"Ta–S": 2.628}, "Hirshfeld_charge_e": 0.1, "Hirshfeld_spin": 0.05}], "angles_degrees": {"Cl–Ta–Cl": [90, 92, 96, 99, 164, 176], "Cl–Ta–S": [82, 83, 88, 179]}, "zero_point_energy_eV": 2.295, "atoms_Å": "Ta 0.000 0.000 0.000; Cl 1.664 -1.663 0.179; Cl 0.784 0.945 -2.051; Cl 1.337 1.606 1.232; Cl -1.223 -0.479 1.961; Cl -1.456 -1.475 -1.260; C -0.995 3.435 -0.459; S -1.834 1.867 -0.240; C -2.586 1.689 -1.857; H -0.284 3.362 -1.293; H -0.438 3.630 0.465; H -1.739 4.226 -0.637; H -3.303 2.508 -2.019; H -3.100 0.720 -1.865; H -1.806 1.683 -2.630"}}], "run_times": ["ωB97X-D3(BJ) relaxations of a neutral species, with its vibrations, and its single points in four functionals and with spin–orbit coupling, and its ions at that structure, its Hartree–Fock orbitals and its dipole in small fields, in PySCF (15 atoms): 1,406 s on 16 vCPUs (Intel Xeon).", "search over the ions' shapes, conformers and spins, with the learned potential OrbMol-v2, 4 runs (6 to 15 atoms): 26 to 67 s each on 4 vCPUs (AMD EPYC).", "ωB97X-D3(BJ) relaxations of a cation, with its vibrations, and its single points in four functionals and with spin–orbit coupling, in PySCF (15 atoms): 2,477 s on 16 vCPUs (Intel Xeon).", "ωB97X-D3(BJ) relaxations of an anion, with its vibrations, and its single points in four functionals and with spin–orbit coupling, in PySCF (15 atoms): 2,636 s on 16 vCPUs (AMD EPYC).", "search over shapes, conformers and spins, with the learned potential OrbMol-v2 (14 atoms): 63 s on 4 vCPUs (AMD EPYC).", "ωB97X-D3(BJ) relaxations of a neutral species, with its vibrations, and its single points in four functionals and with spin–orbit coupling, and its ions at that structure, its Hartree–Fock orbitals and its dipole in small fields, in PySCF, 2 runs (6 to 14 atoms): 1,146 to 2,955 s each on 8 vCPUs (AMD EPYC).", "ωB97X-D3(BJ) relaxations of a cation, with its vibrations, and its single points in four functionals and with spin–orbit coupling, in PySCF, 2 runs (6 to 14 atoms): 1,371 to 1,720 s each on 8 vCPUs (AMD EPYC, Intel Xeon).", "ωB97X-D3(BJ) relaxations of an anion, with its vibrations, and its single points in four functionals and with spin–orbit coupling, in PySCF, 3 runs (6 to 14 atoms): 1,270 to 2,471 s each on 8 vCPUs (AMD EPYC, Intel Xeon).", "ωB97X-D3(BJ) relaxations of a neutral species, with its vibrations, and its single points in four functionals and with spin–orbit coupling, and its ions at that structure, its Hartree–Fock orbitals and its dipole in small fields, in PySCF, 2 runs (1 to 9 atoms): 20 to 157 s each on 4 vCPUs (AMD EPYC).", "ωB97X-D3(BJ) relaxations of a cation, with its vibrations, and its single points in four functionals and with spin–orbit coupling, in PySCF, 2 runs (1 to 9 atoms): 14 to 149 s each on 4 vCPUs (AMD EPYC).", "ωB97X-D3(BJ) relaxations of an anion, with its vibrations, and its single points in four functionals and with spin–orbit coupling, in PySCF (1 atoms): 13 s on 4 vCPUs (AMD EPYC).", "ωB97X-D3(BJ) relaxations of an anion, in PySCF (9 atoms): 109 s on 4 vCPUs (AMD EPYC)."]}